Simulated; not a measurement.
{"formula": "NH4NaPO3F·H2O", "space_group": "Pc", "property": "second-order optical susceptibility", "method": {"name": "r²SCAN perturbation theory to third order, for the electrons at low frequency with the ions held, on the structure from r²SCAN+rVV10", "program": "The DFT code, with our own scripts for the figures over directions", "known_error": "In our tests on 17 crystals with gaps over 1.5 eV in r²SCAN, a main entry was typically 15% from the one measured with infrared light and at worst 3 times it, in NaNO₂, and small entries were far rougher."}, "notes": ["The response has local fields but no excitons, and keeps r²SCAN's own gap, which is about 5.7 eV on its k-mesh, though a mesh can miss the band edges.", "d is half of χ⁽²⁾, in Voigt's notation with x along a, y along b and z normal to both. Symmetry, and Kleinman's at low frequency, gives the entries that aren't listed, and all change sign in the inverted crystal.", "A powder's d is Kurtz and Perry's root mean square over orientations, which ignores phase matching. The largest d is a size, without its sign.", "Miller's ratio is the powder's d over the cube of the mean linear susceptibility.", "The groups that contain hydrogen are held in one orientation here. In a real crystal such groups often turn or are disordered, which can average their share of the effect away.", "The remaining notes are on the crystal's structure and ground state.", "The gap in r²SCAN+rVV10 is typically 20 to 30% too narrow, by our tests."], "structure": {"cell": {"a": 4.842, "b": 8.878, "c": 7.623, "beta": 128.04}, "sites": [["Na", "2a", 0, 0.0394, 0], ["P", "2a", 0.3959, 0.2195, 0.5108], ["O", "2a", 0.067, 0.1735, 0.2853], ["O", "2a", 0.3378, 0.2222, 0.9889], ["O", "2a", 0.4387, 0.3883, 0.5517], ["O", "2a", 0.471, 0.128, 0.7024], ["N", "2a", 0.8935, 0.4476, 0.0109], ["H", "2a", -0.0213, 0.3527, 0.1092], ["H", "2a", 0.1039, 0.494, 0.5415], ["H", "2a", 0.3513, 0.1976, 0.8692], ["H", "2a", 0.5797, 0.2092, 0.1217], ["H", "2a", 0.7329, 0.4155, 0.8447], ["H", "2a", 0.7461, 0.4863, 0.5376], ["F", "2a", 0.7088, 0.1771, 0.5]], "relaxed_in": "r²SCAN+rVV10", "starting_structure": "a measured one from the Crystallography Open Database"}, "values": {"powder_d_pm_per_V": 0.36, "largest_d_with_pump_and_harmonic_polarised_alike_pm_per_V": 0.65, "light_polarised_for_that_d": "at θ = 86° from z and φ = 0° from x", "d_pm_per_V": {"d11": 0.65, "d33": -0.39, "d32": 0.31, "d13": 0.06, "d31": 0.04, "d12": -0.02}, "refractive_indices_for_light_polarised": {"at θ = 86° from z and φ = 0° from x": 1.469, "along b": 1.471, "at θ = 4° from z and φ = 180° from x": 1.497}, "miller_ratio_pm_per_V": 0.217}, "ground_state": {"method": "r²SCAN+rVV10", "program": "dft", "energy_above_hull_meV_per_atom": 18, "magnetic_order": "none"}, "run_times": {"this_property": ["r²SCAN DFPT Raman tensors and χ⁽²⁾ with their ground state (28 atoms, 16 k-points, 45-point k-mesh for the density and further k-points of its own for the field's response): 41 s on 16 vCPUs (AMD EPYC)."]}}